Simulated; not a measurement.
{"formula": "Cs2RbFe(CN)6", "space_group": "P2_1/c", "property": "magnetic ordering temperature, exchange couplings and magnons", "method": {"name": "r²SCAN fit to collinear orders' energies, with a classical Monte Carlo", "program": "The DFT code and UppASD 6.0.2", "known_error": "On insulators in our tests, it came within a quarter of the measured ordering temperature for 8 of 17, and was mostly too high."}, "notes": ["These values belong to the calculated collinear order, which may well not be the real one, and another order would have others.", "The couplings are from the energies of collinear orders, with the relaxed crystal held. 13 runs were made, in cells of up to 64 atoms. The k-meshes have 16 to 36 points.", "The Curie–Weiss temperature is much rougher than an ordering temperature, and can have the wrong sign where couplings compete.", "A coupling's neighbours are the number of such pairs that an atom of its first site has, on average.", "With the same couplings, quantum spins S would have mean-field and Curie–Weiss temperatures (S + 1)/S times as large as these classical ones.", "For Cr, Mn, Fe and Ni, r²SCAN's couplings are about 1.2 to 2.2 times too strong (judging by Alaei et al., arXiv:2504.15764). Classical spins order too low, which partly hides that in the temperature.", "The remaining notes are on the crystal's structure and ground state.", "r²SCAN can choose the wrong magnetic order, or give one to a crystal that really has none."], "caution": "Some of these results are doubtful; see the notes after them.", "values": {"curie_temperature_K": 0.21, "mean_field_temperature_K": 0.31, "curie_weiss_temperature_K": 0.31, "model_keeps_the_order": true, "magnon_bandwidth_meV": 0.25, "mean_spins_with_what_they_induce_μB": {"Fe": 1.0}, "chief_couplings": [{"pair": "Fe–Fe", "distance_Å": 7.83, "neighbours": 2, "J_meV": 0.0}, {"pair": "Fe–Fe", "distance_Å": 7.92, "neighbours": 4, "J_meV": 0.0}, {"pair": "Fe–Fe", "distance_Å": 8.05, "neighbours": 4, "J_meV": 0.01}, {"pair": "Fe–Fe", "distance_Å": 8.26, "neighbours": 2, "J_meV": 0.02}]}, "structure": {"cell": {"a": 7.829, "b": 8.257, "c": 13.516, "beta": 123.98}, "sites": [["Cs", "4e", 0.2185, 0.0758, 0.743], ["Rb", "2a", 0, 0, 0], ["Fe", "2d", 0.5, 0, 0.5], ["C", "4e", 0.2646, 0.1184, 0.4688], ["C", "4e", 0.3322, 0.6915, 0.9496], ["C", "4e", 0.4227, 0.0269, 0.3395], ["N", "4e", 0.1183, 0.1884, 0.4473], ["N", "4e", 0.228, 0.6937, 0.4187], ["N", "4e", 0.377, 0.0479, 0.2423]], "relaxed_in": "r²SCAN", "starting_structure": "a calculated one from the Materials Project"}, "ground_state": {"method": "r²SCAN", "program": "dft", "energy_above_hull_meV_per_atom": 94, "magnetic_order": "ferromagnetic", "kind_of_order_is_decided_in_this_method": false}, "notes_on_the_results": {"notes": ["They are fitted to E = −Σ J e·e over pairs of unit vectors, so a positive J favours parallel spins. There are 4 couplings, out to 8.3 Å, which take in those of longer bonds. The fit misses the energies by 0.00 meV per spin, where those energies span 0.06 meV per spin.", "All of one atom's couplings add up to: Fe +0.08 meV.", "In the model this order is stable against every small turn, so no spiral, canting or other order lies lower.", "The order's stiffness depends on distant couplings, which stand in for all longer ones, so the Monte Carlo's figure is rough.", "The magnons are from linear spin-wave theory without anisotropy, and the stiffness D of ħω = Dq² is 1.2 meV Å², the geometric mean of three principal values that run from 0.27 to 3.4. That is an exchange stiffness A of 0.00 pJ/m. But the long waves depend too much on distant couplings for that to be given as a value.", "The remaining notes are on the crystal's structure and ground state.", "The magnetic order is undecided, since the lowest states are too close to rank with confidence. The spins lie 7.8 Å or more apart and hardly couple, so they would be paramagnetic at all but the lowest temperatures.", "The gap depends on the order: in r²SCAN and on the same k-points, another state, with opposed spins and no net moment, has a gap that is 0.05 eV wider.", "Without a U, the gap in r²SCAN of a compound with moments on an open d shell can be several times too narrow."]}, "run_times": {"this_property": ["r²SCAN single point, 13 runs (spin-polarised): from 24 s (32 atoms, 36 k-points) to 62 s (64 atoms, 16 k-points) on 16 vCPUs (AMD EPYC), summing to 9.2 min.", "UppASD, classical Heisenberg Monte Carlo temperature scan with the model's ground state and spin waves (2 spins and 12 couplings per cell, supercells of some thousands of spins): 15 s on 16 vCPUs (AMD EPYC).", "Together these used 2.5 vCPU-hours."]}}